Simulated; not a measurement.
{"material": "amorphous W₅₉Mo₃₁B₁₀", "family": "amorphous metals", "design": {"base": "W", "second": "Mo", "second_percent": 31, "third": "B", "third_percent": 10, "fourth": null, "fourth_percent": 0}, "nominal_atomic_percent": {"B": 10.0, "Mo": 31.0, "W": 59.0}, "method": "The learned potential PET-MAD-S 1.6 cooled 6 melts of about 100 atoms (starting temperature 4500 K) at 120 K/ps, with its pressure corrected to DFT's, to 45% of their starting temperature, and then to 300 K in a few ps. r²SCAN then relaxed each glass's atoms and volume at 0 K. So fast a quench leaves more disorder than a real glass has, and the composition may really crystallise or unmix. VASP then calculated the cells in r²SCAN at one k-point, without spin. A cell counts as relaxed if no force is over 0.15 eV/Å. For the moduli, our DFT code relaxed the atoms of each cell further, to a tolerance of 0.01 eV/Å, in r²SCAN at one k-point, at VASP's volume and with spin treated as in VASP. In the cells that gave moduli, no atom moved by more than 0.06 Å. Our DFT code then relaxed the atoms again under each of six strains, at ±1%. A cell gives no moduli if an atom then moves by over 0.15 Å. The cells that stay elastic may be stiffer than the others. A standard error from two or three cells can be far too small. One k-point is coarse for a metal, so a finer mesh could move the moduli either way. The moduli are Voigt's averages, an upper bound. Neighbours are counted within the mean of their solid-angle shells (but within 0.4 Å of the sum of their covalent radii for a pair of B or P with B, Si, P or Ge), and their means are over the atoms. The mean bond length averages each kind of bond's median. The formation energy is from the elements' crystals and molecules, whose runs had their own cutoff and k-meshes, with no correction.", "check_against_measurements": {"summary": "Against measurements on amorphous metals, this method's mean error, and its root-mean-square error in a change, were: density 3% high and 9% (31 cases); Young's modulus 9% low and 17% (58 cases, and 2 with no value). Over amorphous materials of all sorts, they were 1% high and 2% for 50 bond lengths, and 1% high and 13% for 53 coordination numbers. No formation energy or thermal conductivity was compared. Magnetisations were compared almost only for alloys rich in Fe, Co and Ni. The spins start parallel, so a dilute alloy can keep a moment here and really be no ferromagnet, as Co₄₅Y₅₅ did, with 0.12 T. Moduli for which DFT relaxed the atoms under strain, as here, weren't compared with measurements. In those that were, a learned potential proposed how the atoms shift, which relaxes them less fully, and so gives stiffer values. So this record's method is probably further below measured moduli, on average, than that comparison shows.", "properties": {"density": {"bar": "missed, with an error in a change of 9%, against a bar of 5.5% and 80% for predicting no change", "least_change_taken_as_resolved": "10%"}, "Young's modulus": {"bar": "unchecked", "least_change_taken_as_resolved": "22%"}}}, "density_g_per_cm3": {"mean": 15.101, "standard_error": 0.012, "cells": 6}, "youngs_modulus_gpa": {"mean": 173.947, "standard_error": 8.341, "cells": 3}, "mean_coordination": {"mean": 12.5, "standard_error": 0.049, "cells": 6}, "mean_bond_length_angstrom": {"mean": 2.818, "standard_error": 0.002, "cells": 6}, "formation_energy_ev_per_atom": {"mean": 0.299, "standard_error": 0.006, "cells": 6}, "reuss_lower_bound_on_youngs_modulus_gpa": 152.305, "neighbours": {"B": {"B": {"number": 0.133, "median_distance_angstrom": 1.821}, "Mo": {"number": 2.917, "median_distance_angstrom": 2.373}, "W": {"number": 5.467, "median_distance_angstrom": 2.362}}, "Mo": {"B": {"number": 0.941, "median_distance_angstrom": 2.373}, "Mo": {"number": 4.022, "median_distance_angstrom": 2.901}, "W": {"number": 7.984, "median_distance_angstrom": 2.9}}, "W": {"B": {"number": 0.927, "median_distance_angstrom": 2.362}, "Mo": {"number": 4.195, "median_distance_angstrom": 2.9}, "W": {"number": 7.819, "median_distance_angstrom": 2.876}}}, "notes_on_the_results": {"remarks": ["Cell 1 gave no elastic constants. An atom moved by over 0.15 Å under a strain of 1%, which doesn't count as elastic.", "Cell 2 gave no elastic constants. An atom moved by over 0.15 Å under a strain of 1%, which doesn't count as elastic.", "Cell 4 gave no elastic constants. An atom moved by over 0.15 Å under a strain of 1%, which doesn't count as elastic."]}, "run_times": ["tight r²SCAN relaxation in our DFT code, 6 runs (100 atoms): 34 to 63 s each on 16 vCPUs (AMD EPYC).", "r²SCAN relaxations in our DFT code at a strain of each sign, 21 runs (100 atoms): 63 to 133 s each on 16 vCPUs (AMD EPYC, Intel Xeon)."]}